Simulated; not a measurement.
{"formula": "Mg2GeSiN4", "space_group": "Pmn2_1", "property": "spontaneous polarisation and its reversal", "method": {"name": "r²SCAN, by the Berry phase along a path from a relaxed non-polar structure, at 0 K", "program": "The DFT code, with our own scripts for that structure, the path, the branch and the barrier", "known_error": "No measurement tests this route's polarisation, but those of 22 ferroelectric phases were typically 28% from the measured ones in our tests."}, "notes": ["The polarisation by this route is the change from the reference, a non-polar structure halfway to the reversed crystal, on the one branch that the Berry phase follows over 7 points of a path from there to the crystal, which are interpolated and not relaxed. It is the charge that this route carries, and one that moves other atoms, or turns whole molecules, can give another size or the opposite sign.", "The reference was relaxed with its symmetry held, and is given with its own axes, origin and order of sites.", "The shifts of the crystal's sites run from the reference to the crystal, and are measured from the mean of the N atoms.", "The reference is the top of the path. Another route could be easier.", "The ideal field comes from the path's steepest slope of the energy against the polarisation, with the whole crystal turning over at once. Real crystals switch at far lower fields, by moving the walls between domains, if they don't break down first.", "Of six far references that were found, DFT was given only the two that a learned potential, PET-OMat, chose after relaxing each itself. No value here is the potential's.", "References were sought only in the crystal's primitive cell. An antipolar order that needs a larger cell wasn't tried, and could lie far lower, even below the crystal.", "The remaining notes are on the crystal's structure and ground state.", "The gap in r²SCAN is typically 20 to 30% too narrow, by our tests."], "caution": "Some of these results are doubtful; see the notes after them.", "structure": {"cell": {"a": 6.137, "b": 5.701, "c": 5.083}, "sites": [["Mg", "4b", 0.2497, 0.1688, 0], ["Ge", "2a", 0, 0.3494, 0.4904], ["Si", "2a", 0, 0.657, 0.99], ["N", "2a", 0, 0.377, 0.1261], ["N", "2a", 0, 0.6393, 0.6487], ["N", "4b", 0.2395, 0.8121, 0.0858]], "relaxed_in": "r²SCAN", "starting_structure": "a calculated one from the Alexandria database"}, "values": {"spontaneous_polarisation_μC_per_cm2": null, "switching_barrier_upper_bound_meV_per_atom": 242, "polar_well_depth_upper_bound_meV_per_atom": 242, "ideal_switching_field_upper_bound_MV_per_cm": 50.0, "polarisation_by_this_route_μC_per_cm2": 130, "its_components_along_the_axes_μC_per_cm2": {"c": -130}, "quanta_between_branches_μC_per_cm2": {"c": 45.8}, "shifts_along_the_polarisation_Å": {"Mg": 0.57, "Ge": 0.62, "Si": 0.62, "N1": -0.07, "N2": -0.19, "N3": 0.13}, "reference_band_gap_eV": 1.56, "reference_energy_above_the_crystal_meV_per_atom": 242, "reference_structure": {"space_group": "Pmmn", "origin_choice": 2, "cell": {"a": 4.317, "b": 6.381, "c": 6.074}, "sites": [["Mg", "4e", 0.25, 0.5016, 0.1656], ["Ge", "2a", 0.25, 0.25, 0.654], ["Si", "2b", 0.25, 0.75, 0.66], ["N", "2a", 0.25, 0.25, 0.3583], ["N", "2b", 0.25, 0.75, 0.3759], ["N", "4e", 0.25, 0.5105, 0.8156]]}}, "ground_state": {"method": "r²SCAN", "program": "dft", "energy_above_hull_meV_per_atom": 55, "magnetic_order": "none"}, "notes_on_the_results": {"notes": ["The polarisation is given as this route's and not as the crystal's, since the route breaks covalent bonds of Ge, N and Si, and so doesn't show that a field could reverse the crystal.", "The path has a gap at every point that was calculated.", "The search went on to far references, which take a large shear, or a shift of over 1.2 Å for some atom or 0.56 Å as a root mean square. Their paths' values are printed only for comparison, since a real crystal may well not switch by so long a route.", "A far one, in space group Pmna, lies 845 meV per atom above the crystal. Its unrelaxed path's barrier is 845 meV per atom, and it carries 53.2 μC/cm².", "A far one, in space group I4/mmm, lies 631 meV per atom above the crystal. It gives no polarisation, since it has no gap, or one under 0.15 eV, in r²SCAN (whose gaps are usually too narrow)."]}, "run_times": {"this_property": ["r²SCAN relaxation, 4 runs (16 atoms, 54 k-points): from 6 s (2 steps) to 24 s (15 steps) on 4 vCPUs (AMD EPYC), summing to 62 s.", "r²SCAN relaxation, 2 runs (16 atoms, 6 steps): 11 s (294 k-points) and 12 s (576 k-points) on 16 vCPUs (AMD EPYC).", "r²SCAN single point, 3 runs (16 atoms): from 11 s (216 k-points) to 18 s (576 k-points) on 4 vCPUs (AMD EPYC), summing to 44 s.", "r²SCAN single point with band energies, 2 runs (16 atoms, 54 k-points): 7 s (bands at 94 k-points) and 10 s (bands at 87 k-points) on 16 vCPUs (AMD EPYC).", "r²SCAN single point with band energies, 2 runs (16 atoms, 54 k-points): 7 s (bands at 4 k-points) and 8 s (bands at 10 k-points) on 4 vCPUs (AMD EPYC).", "r²SCAN single point with Berry-phase polarisation, 18 runs (16 atoms): from 43 s (252 k-points) to 94 s (288 k-points) on 4 vCPUs (AMD EPYC), summing to 20 min.", "The learned potential PET-OMat, screening of polarisation-switching paths (16 atoms, 6 paths): 49 s on 4 vCPUs (AMD EPYC).", "Together these used 1.7 vCPU-hours."]}}